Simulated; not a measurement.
{"formula": "CuCr2O4", "space_group": "I4_1/amd", "property": "surface energy and band edges", "of": {"face": "(1 1 0)", "terminations": ["2 O, with 2 Cr at 0.15 Å beneath it as cut", "Cu, with 2 O at 0.91 Å beneath it as cut"]}, "method": {"name": "r²SCAN on a slab, with HSE06 for the band edges that are marked so", "program": "dft", "known_error": "Magnets with a gap are untested, and on ten faces of other crystals ionisation energies were on average 0.8 eV too low in r²SCAN and 0.4 eV off in HSE06, and up to 1.7 and 1.1 too low."}, "notes": ["The slab was started in the crystal's magnetic order, and no other was tried at the face.", "The band edges given are the crystal's own.", "The surface stress is rough: in our test on one face of a metal, it went from 0.8 to 1.9 N/m with the mesh and the thickness.", "The moments are sizes, for each element's outermost atoms, however deep those lie. Each is within a sphere whose radius is about 0.4 of its atom's shortest bond, so a change in that bond at the face changes the value by that alone.", "The slab's two sides differ, so its energy and stress are their means, and any pair of numbers is in the order of the terminations.", "The slab's atoms weren't shaken in DFT, so any distortion that orders the orbitals at the face may have been missed. In our tests with a U on six faces whose ions have a choice of orbitals, shaking lowered two surface energies, by 12 and 23%.", "The slab is bare and stoichiometric. A learned potential (PET-OMat) chose its cut and starting positions, from which r²SCAN relaxed it, with its middle held. A reconstruction may have been missed.", "The remaining notes are on the crystal's structure and ground state.", "r²SCAN binds monovalent Cu in oxides too weakly against divalent Cu and the metal, by about 0.1 eV for each Cu atom in our test against measurement. So it makes Cu₂O unstable against CuO and Cu, though the real one is stable.", "r²SCAN can choose the wrong magnetic order, or give one to a crystal that really has none."], "caution": "Some of these results are doubtful; see the notes after them.", "values": {"mean_surface_energy_J_per_m2": 1.53, "ionisation_energy_eV": [5.22, 4.71], "electron_affinity_eV": [4.96, 4.45], "ionisation_energy_hse06_eV": [6.24, 6.48], "electron_affinity_hse06_eV": [4.07, 4.31], "work_function_eV": [5.1, 4.59], "mean_tensile_surface_stress_averaged_over_directions_N_per_m": -1.5, "outer_atoms_move_out_from_slab_middle_A": [{"O": -0.14}, {"Cu": -0.63}], "moment_within_spheres_of_topmost_atoms_μB": [{"Cr": 1.97, "Cu": 0.53}, {"Cr": 2.14, "Cu": 0.02}], "their_moment_within_spheres_in_the_crystal_μB": [{"Cr": 2.3, "Cu": 0.53}, {"Cr": 2.3, "Cu": 0.53}]}, "structure": {"origin_choice": 2, "cell": {"a": 6.012, "c": 7.776}, "sites": [["Cu", "4a", 0, 0.75, 0.125], ["Cr", "8d", 0, 0, 0.5], ["O", "16h", 0, 0.0357, 0.2472]], "relaxed_in": "r²SCAN", "starting_structure": "a measured one from the Crystallography Open Database", "slab": {"atoms": 70, "thickness_A": 21.3, "surface_cell": {"a": 5.76, "b": 5.76, "gamma": 95.1}}}, "ground_state": {"method": "r²SCAN", "program": "dft", "energy_above_hull_meV_per_atom": 8, "magnetic_order": "antiferromagnetic", "kind_of_order_is_decided_in_this_method": false}, "notes_on_the_results": {"notes": ["The slab has no gap. That may be because its faces have states of their own or charge passes between them, but also because its d or f electrons have filled other orbitals than in the crystal, so all its values are doubtful.", "HSE06 was run on a mesh that is coarse for a slab with no gap, so its band edges are less sure.", "HSE06 changes the step in potential across the face by 0.6 eV, far more than usual, so its band edges are less sure.", "The cut breaks 12.1 Cr–O (1.98 Å) and 6.0 Cu–O (1.94 to 1.99 Å) bonds per nm², for the two new faces together.", "In r²SCAN+U (U = 1 eV on Cr) the crystal has a gap of 0.13 eV. Here it's relaxed and cut without the U, which our slabs keep only for closed shells, or for magnets with a clear gap. The slab's d or f electrons may still have settled in other orbitals than the crystal's, which isn't checked directly.", "Another cut of this face gives 1.48 J/m².", "The remaining notes are on the crystal's structure and ground state.", "In its magnetic order, a distortion shifts atoms by up to 0.04 Å, which is averaged out in the structure that is given.", "Without a U, the gap in r²SCAN of a compound with moments on an open d shell can be several times too narrow."]}, "run_times": {"this_property": ["The learned potential PET-OMat, first guess at the structure, which DFT may not use (14 atoms): 11 s on 4 vCPUs (AMD EPYC).", "The learned potential PET-OMat, screening and relaxations of candidate slabs, 4 runs: from 3.1 min (at most 96 atoms, 1 face) to 6.6 min (at most 96 atoms, 12 faces) on 16 vCPUs, summing to 16 min.", "r²SCAN single point, 8 runs (spin-polarised): from 51 s (28 atoms, 144 k-points) to 5.4 min (140 atoms, 16 k-points, cell with vacuum) on 16 vCPUs (AMD EPYC), summing to 20 min.", "r²SCAN single point, 3 runs (14 atoms, spin-polarised): from 47 s (200 k-points) to 81 s (225 k-points) on 4 vCPUs (AMD EPYC), summing to 3.4 min.", "r²SCAN relaxation in a fixed cell, 2 runs (spin-polarised, cell with vacuum): 57 s (42 atoms, 16 k-points, 6 steps) and 4.8 min (84 atoms, 9 k-points, 10 steps) on 16 vCPUs (AMD EPYC).", "r²SCAN relaxation in a fixed cell, 14 runs (spin-polarised, cell with vacuum): from 69 s (42 atoms, 16 k-points, 7 steps) to 13 min (140 atoms, 25 k-points, 6 steps) on 16 vCPUs (AMD EPYC), summing to 68 min.", "r²SCAN relaxation in a fixed cell (140 atoms, 28 k-points, spin-polarised, cell with vacuum, 7 steps): 11 min on 32 vCPUs (AMD EPYC).", "r²SCAN single point, 26 runs (spin-polarised): from 29 s (42 atoms, 16 k-points, cell with vacuum) to 22 min (140 atoms, 15 k-points, cell with vacuum) on 16 vCPUs (AMD EPYC), summing to 2.3 h.", "r²SCAN single point, 2 runs (140 atoms, 60 k-points, spin-polarised, cell with vacuum): 9.1 to 50 min each on 32 vCPUs.", "HSE06 single point with band energies (14 atoms, 75 k-points, bands at 6 k-points, spin-polarised): 72 s on 16 vCPUs (AMD EPYC).", "r²SCAN single point with band energies, 2 runs (14 atoms, bands at 1 k-point, spin-polarised): 19 s (75 k-points) and 31 s (5×5×5 k-mesh) on 4 vCPUs (AMD EPYC).", "HSE06 single point, 5 runs (spin-polarised, cell with vacuum): from 7.9 min (42 atoms, 16 k-points) to 25 min (84 atoms, 8 k-points) on 16 vCPUs (AMD EPYC), summing to 74 min.", "HSE06 single point (84 atoms, 9 k-points, spin-polarised, cell with vacuum): 10 min on 32 vCPUs (AMD EPYC).", "r²SCAN single point with band energies (140 atoms, 16 k-points, bands at 16 k-points, spin-polarised, cell with vacuum): 11 min on 16 vCPUs (AMD EPYC).", "r²SCAN single point with band energies (140 atoms, 60 k-points, bands at 22 k-points, spin-polarised, cell with vacuum): 33 min on 32 vCPUs (Intel Xeon).", "Together these used 149 vCPU-hours.", "These runs were for 6 cuts of its faces together."]}}